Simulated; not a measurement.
{"material": "amorphous Ti₀.₉Zr₀.₁O₁.₇₁N₀.₁₉ on SiGe", "family": "amorphous insulators on silicon, germanium and other cubic channels", "design": {"channel": "SiGe", "host": "Ti", "guest": "Zr", "share": 0.1, "nitrogen": 0.1}, "what": "one periodic stack of amorphous Ti₀.₉Zr₀.₁O₁.₇₁N₀.₁₉ and SiGe(001), with two interfaces", "formula": "Ti38Zr4Ge44N10O85Si44", "method": "A stack is periodic, with two abrupt interfaces on SiGe(001), and has no native oxide, interlayer, hydrogen or fixed charge. The insulator has just enough extra anions to take the electrons of the faces' cut bonds. The channel is an unstrained, ordered cell of eight atoms, and not a random alloy. The insulator was melted and quenched between the faces by the learned potential PET-MAD, with every mass set to 25 u, under restraints that keep the channel whole, its back bonds free of anions, the anions apart and the film unpolarised. Then r²SCAN relaxed it for up to about eight steps at one k-point, with the channel's inner planes held, and lined up the two sides by the potentials at their atoms. The insulator's edges are medians over 6 cells of the glass alone, which PET-MAD quenched and r²SCAN relaxed. They are from PBE0 with 1/ε∞ of exact exchange, in one snapshot of PET-MAD's zero-point and 300 K vibrations. The channel's edges are HSE06's at r²SCAN's lattice, with the valence edge raised as spin–orbit coupling raises r²SCAN's. The code is our DFT code, but for the channel's lattice and spin–orbit shift and the glass's ε∞, which are VASP's.", "check_against_measurements": {"summary": "This method failed its check, against internal photoemission from one group on 12 channels and photoemission from seven groups on silicon. Between channels, a change in the insulator's conduction edge over the channel's valence edge was 0.68 eV off (root mean square), where 0.5 was allowed and predicting no change gives 0.70. A change of insulator was 0.69 eV off for electrons, against 0.64, and 0.87 for holes, against 0.92. Without silica, both were about twice as far off as predicting no change. Against internal photoemission, the conduction edges of insulators other than silica lay 0.5 eV too low on silicon, on average, and 0.5 eV too high on germanium. Barriers for holes were 0.7 eV too high on average, and Al₂O₃'s and HfO₂'s on silicon 0.9 to 2.3 eV too high. Nine of the alloy channels weren't compared, SiGe among them. The channel's gap, which the barrier for electrons subtracts, is unchecked, as are the density, the permittivity and the bonds.", "properties": {}}, "caveats": ["The potential feels no long-range field, and it sets where the ions near the interface end up, and so the interface's dipole. Melting eight pairs again in r²SCAN moved their mean barriers by up to 0.7 eV, and the standard errors leave that out.", "A stack has a gap if r²SCAN gives it over 0.3 eV at its one k-point. The others are averaged in, and the mean is unsound if they are the majority.", "By our own rule, a cell is partly crystallised if its cations' strongest Bragg peak is over half a perfect crystal's. Glassy ones have 0.15 to 0.4 of it, and some lie between.", "The hybrid's gaps of these glasses can miss those of real films by about 2 eV either way. Silica's is 9.9 eV against a measured 8.9 (Afanas'ev and Stesmans, 2000)."], "this_stack": {"electron_barrier_ev": 0.607, "hole_barrier_ev": 2.59, "r2scan_gap_at_one_k_point_ev": 0.811}, "mean_of_all_stacks": {"electron_barrier_ev": 0.428, "hole_barrier_ev": 2.77, "percent_with_a_gap": 80.0}, "partly_crystallised": false, "strongest_bragg_peak_of_the_cations": 0.228, "mean_atom_of_the_channel_faces": {"bonds_to_insulator_anions": 2.0, "bonds_to_insulator_cations": 0.0, "bonds_along_the_face": 0.0, "share_with_under_four_bonds": 0.0}, "largest_force_left_ev_angstrom": 0.201, "quench_ps": 14.7, "structure_from_learned_potential": {"lattice_angstrom": [[11.106, 0.0, 0.0], [0.0, 11.106, 0.0], [0.0, 0.0, 30.117]], "sites_fractional": [["Si", 0.9588, 0.9729, 0.4684], ["Ge", 0.2607, 0.2696, 0.4514], ["Si", 0.9802, 0.4723, 0.4621], ["Ge", 0.2555, 0.7626, 0.468], ["Si", 0.4792, 0.967, 0.4675], ["Ge", 0.7594, 0.2651, 0.4546], ["Si", 0.4721, 0.4685, 0.456], ["Ge", 0.7507, 0.7626, 0.4587], ["Si", 0.1159, 0.381, 0.4109], ["Ge", 0.3857, 0.1157, 0.4178], ["Si", 0.1084, 0.8731, 0.4217], ["Ge", 0.3743, 0.6265, 0.4175], ["Si", 0.6121, 0.3701, 0.41], ["Ge", 0.8795, 0.1157, 0.4159], ["Si", 0.6092, 0.8741, 0.4143], ["Ge", 0.8815, 0.6217, 0.4173], ["Si", 0.0001, 0.2458, 0.3687], ["Ge", 0.2418, 0.9982, 0.373], ["Si", 0.0016, 0.7493, 0.3706], ["Ge", 0.2466, 0.5055, 0.3688], ["Si", 0.4977, 0.2404, 0.3673], ["Ge", 0.7428, 0.9982, 0.3699], ["Si", 0.4978, 0.7458, 0.3688], ["Ge", 0.7457, 0.5023, 0.3697], ["Si", 0.1223, 0.125, 0.3227], ["Ge", 0.3778, 0.375, 0.3227], ["Si", 0.1223, 0.625, 0.3227], ["Ge", 0.3778, 0.875, 0.3227], ["Si", 0.6223, 0.125, 0.3227], ["Ge", 0.8778, 0.375, 0.3227], ["Si", 0.6223, 0.625, 0.3227], ["Ge", 0.8778, 0.875, 0.3227], ["Si", 0.0027, 0.0, 0.2766], ["Ge", 0.2472, 0.25, 0.2766], ["Si", 0.0027, 0.5, 0.2766], ["Ge", 0.2472, 0.75, 0.2766], ["Si", 0.5027, 0.0, 0.2766], ["Ge", 0.7472, 0.25, 0.2766], ["Si", 0.5027, 0.5, 0.2766], ["Ge", 0.7472, 0.75, 0.2766], ["Si", 0.1223, 0.375, 0.2305], ["Ge", 0.3778, 0.125, 0.2305], ["Si", 0.1223, 0.875, 0.2305], ["Ge", 0.3778, 0.625, 0.2305], ["Si", 0.6223, 0.375, 0.2305], ["Ge", 0.8778, 0.125, 0.2305], ["Si", 0.6223, 0.875, 0.2305], ["Ge", 0.8778, 0.625, 0.2305], ["Si", 0.0027, 0.25, 0.1844], ["Ge", 0.2472, 0.0, 0.1844], ["Si", 0.0027, 0.75, 0.1844], ["Ge", 0.2472, 0.5, 0.1844], ["Si", 0.5027, 0.25, 0.1844], ["Ge", 0.7472, 0.0, 0.1844], ["Si", 0.5027, 0.75, 0.1844], ["Ge", 0.7472, 0.5, 0.1844], ["Si", 0.1223, 0.125, 0.1383], ["Ge", 0.3778, 0.375, 0.1383], ["Si", 0.1223, 0.625, 0.1383], ["Ge", 0.3778, 0.875, 0.1383], ["Si", 0.6223, 0.125, 0.1383], ["Ge", 0.8778, 0.375, 0.1383], ["Si", 0.6223, 0.625, 0.1383], ["Ge", 0.8778, 0.875, 0.1383], ["Si", 0.0024, 0.0012, 0.089], ["Ge", 0.2507, 0.2497, 0.0905], ["Si", 0.0035, 0.4989, 0.0912], ["Ge", 0.2461, 0.752, 0.0899], ["Si", 0.5028, 0.9984, 0.0915], ["Ge", 0.7551, 0.2456, 0.0924], ["Si", 0.5002, 0.5003, 0.0926], ["Ge", 0.7533, 0.7465, 0.0906], ["Si", 0.1278, 0.3801, 0.0445], ["Ge", 0.3833, 0.1242, 0.0438], ["Si", 0.1192, 0.8731, 0.0409], ["Ge", 0.3787, 0.625, 0.0453], ["Si", 0.6254, 0.3719, 0.0509], ["Ge", 0.8858, 0.1338, 0.0409], ["Si", 0.6244, 0.8727, 0.0463], ["Ge", 0.884, 0.6202, 0.0424], ["Si", 0.034, 0.2452, 0.9952], ["Ge", 0.2348, 0.0207, 0.9952], ["Si", 0.0209, 0.726, 0.9945], ["Ge", 0.238, 0.5199, 0.9948], ["Si", 0.5326, 0.2349, 0.0037], ["Ge", 0.7318, 0.0186, 0.9996], ["Si", 0.5249, 0.7272, 0.0022], ["Ge", 0.7263, 0.5079, 0.0001], ["O", 0.781, 0.6224, 0.7512], ["O", 0.4787, 0.5563, 0.7966], ["O", 0.8076, 0.2995, 0.7772], ["Ti", 0.603, 0.8671, 0.7952], ["Ti", 0.8138, 0.0829, 0.6685], ["O", 0.4638, 0.7939, 0.9599], ["O", 0.9584, 0.8196, 0.7563], ["O", 0.6096, 0.1526, 0.7539], ["O", 0.3347, 0.4516, 0.8549], ["N", 0.092, 0.5213, 0.8787], ["O", 0.1779, 0.2161, 0.4969], ["Ti", 0.943, 0.7594, 0.6225], ["O", 0.6965, 0.7399, 0.5157], ["O", 0.3641, 0.8797, 0.4725], ["Ti", 0.4503, 0.1551, 0.6631], ["Ti", 0.4315, 0.8404, 0.7161], ["Ti", 0.3595, 0.4127, 0.7914], ["O", 0.2268, 0.7334, 0.525], ["Zr", 0.9366, 0.4862, 0.5731], ["O", 0.1296, 0.1011, 0.5844], ["O", 0.6466, 0.4355, 0.7509], ["O", 0.2673, 0.6798, 0.6314], ["O", 0.1695, 0.4996, 0.6981], ["O", 0.8981, 0.0988, 0.6147], ["Ti", 0.1943, 0.3578, 0.6419], ["O", 0.6396, 0.8015, 0.5952], ["Ti", 0.6111, 0.3885, 0.5409], ["N", 0.1975, 0.3687, 0.7825], ["O", 0.5626, 0.2852, 0.6753], ["O", 0.6775, 0.2806, 0.5924], ["Zr", 0.6804, 0.0551, 0.8863], ["Zr", 0.4412, 0.0979, 0.7774], ["O", 0.2034, 0.3356, 0.5829], ["O", 0.4384, 0.0408, 0.707], ["Ti", 0.7102, 0.8914, 0.5528], ["Ti", 0.0298, 0.3613, 0.89], ["O", 0.3734, 0.8711, 0.8701], ["Ti", 0.5529, 0.5795, 0.8482], ["O", 0.8011, 0.7956, 0.6698], ["O", 0.2761, 0.145, 0.7507], ["O", 0.0587, 0.1711, 0.7604], ["Ti", 0.5585, 0.1278, 0.5545], ["O", 0.7148, 0.5106, 0.837], ["O", 0.6875, 0.2292, 0.8892], ["Ti", 0.9237, 0.9026, 0.8163], ["O", 0.2027, 0.7124, 0.8521], ["O", 0.1321, 0.6263, 0.778], ["Ti", 0.528, 0.5525, 0.7314], ["O", 0.4812, 0.3246, 0.9663], ["O", 0.5245, 0.9931, 0.9086], ["O", 0.7209, 0.2475, 0.5121], ["O", 0.7692, 0.4937, 0.5383], ["O", 0.8772, 0.0209, 0.7172], ["O", 0.6196, 0.6239, 0.9866], ["O", 0.8613, 0.8746, 0.5796], ["Ti", 0.8936, 0.1557, 0.7582], ["O", 0.8291, 0.9477, 0.8689], ["O", 0.4959, 0.2718, 0.5348], ["O", 0.381, 0.2136, 0.8972], ["Ti", 0.9288, 0.3662, 0.6737], ["Ti", 0.811, 0.207, 0.5683], ["O", 0.597, 0.0141, 0.8243], ["Ti", 0.4125, 0.3662, 0.9132], ["O", 0.0181, 0.5109, 0.5114], ["Ti", 0.0063, 0.994, 0.5792], ["O", 0.4396, 0.6482, 0.8889], ["O", 0.4307, 0.2742, 0.7995], ["N", 0.2965, 0.0644, 0.83], ["Ti", 0.6917, 0.6229, 0.5659], ["O", 0.6804, 0.7702, 0.9096], ["Ti", 0.0911, 0.4851, 0.7561], ["N", 0.6084, 0.8137, 0.7269], ["O", 0.9968, 0.0232, 0.5168], ["O", 0.805, 0.4295, 0.637], ["O", 0.8781, 0.0642, 0.8045], ["O", 0.1049, 0.2446, 0.8563], ["O", 0.6661, 0.0124, 0.6585], ["O", 0.4036, 0.4516, 0.7285], ["Ti", 0.3025, 0.5732, 0.6765], ["O", 0.767, 0.8544, 0.789], ["O", 0.1294, 0.6377, 0.9779], ["O", 0.84, 0.8893, 0.4796], ["Ti", 0.6377, 0.4202, 0.6388], ["Ti", 0.5022, 0.8017, 0.9008], ["Ti", 0.0501, 0.6379, 0.8372], ["Ti", 0.0891, 0.845, 0.7188], ["N", 0.2911, 0.4755, 0.9396], ["O", 0.579, 0.7503, 0.8355], ["O", 0.0342, 0.4334, 0.6299], ["O", 0.0415, 0.6414, 0.5887], ["O", 0.5562, 0.5011, 0.4981], ["N", 0.0819, 0.8605, 0.6009], ["Zr", 0.2594, 0.8737, 0.8158], ["Ti", 0.7939, 0.7723, 0.734], ["O", 0.0088, 0.3142, 0.949], ["O", 0.8798, 0.3643, 0.8711], ["N", 0.5836, 0.5031, 0.5881], ["O", 0.4693, 0.8501, 0.6582], ["O", 0.9308, 0.7512, 0.8563], ["O", 0.123, 0.1337, 0.9862], ["Ti", 0.1112, 0.2338, 0.5511], ["O", 0.9391, 0.4474, 0.7238], ["O", 0.7202, 0.0569, 0.5636], ["O", 0.5945, 0.5441, 0.6761], ["O", 0.3337, 0.4468, 0.6415], ["Ti", 0.6713, 0.2803, 0.7301], ["Ti", 0.6348, 0.8532, 0.6597], ["Ti", 0.1813, 0.2007, 0.8053], ["O", 0.8262, 0.6389, 0.5993], ["O", 0.5538, 0.4385, 0.8871], ["Ti", 0.8306, 0.8211, 0.9095], ["O", 0.4738, 0.106, 0.6074], ["O", 0.957, 0.511, 0.8029], ["O", 0.4036, 0.6734, 0.7142], ["Ti", 0.7244, 0.3893, 0.8912], ["O", 0.2716, 0.0033, 0.9384], ["O", 0.2406, 0.8368, 0.7437], ["Ti", 0.3635, 0.0468, 0.8915], ["Ti", 0.1789, 0.7307, 0.5838], ["O", 0.0709, 0.2597, 0.6778], ["O", 0.2887, 0.211, 0.6644], ["O", 0.1153, 0.9948, 0.6926], ["Ti", 0.2596, 0.5675, 0.8872], ["O", 0.7701, 0.9748, 0.9443], ["O", 0.0346, 0.7473, 0.6753], ["O", 0.8745, 0.3739, 0.4601], ["O", 0.627, 0.1369, 0.9831], ["O", 0.0857, 0.9245, 0.8174], ["Ti", 0.1662, 0.1428, 0.7054], ["O", 0.9394, 0.7763, 0.9539], ["N", 0.8124, 0.2357, 0.6948], ["N", 0.5454, 0.9977, 0.516], ["Ti", 0.8046, 0.4735, 0.7844], ["N", 0.9479, 0.2942, 0.5578], ["O", 0.753, 0.4466, 0.9463], ["O", 0.4331, 0.9031, 0.7787], ["O", 0.3565, 0.389, 0.4704]]}, "structure_after_r2scan": {"lattice_angstrom": [[11.106, 0.0, 0.0], [0.0, 11.106, 0.0], [0.0, 0.0, 30.117]], "sites_fractional": [["Si", 0.9643, 0.979, 0.4677], ["Ge", 0.271, 0.271, 0.4491], ["Si", 0.9879, 0.4729, 0.458], ["Ge", 0.2706, 0.7672, 0.4651], ["Si", 0.4917, 0.9658, 0.4676], ["Ge", 0.7652, 0.2689, 0.4547], ["Si", 0.478, 0.4667, 0.4572], ["Ge", 0.7617, 0.7657, 0.4584], ["Si", 0.1245, 0.3789, 0.4093], ["Ge", 0.3959, 0.1167, 0.4183], ["Si", 0.1146, 0.8738, 0.4228], ["Ge", 0.3826, 0.6268, 0.4176], ["Si", 0.6163, 0.3708, 0.4106], ["Ge", 0.881, 0.1187, 0.4157], ["Si", 0.6169, 0.8712, 0.4146], ["Ge", 0.8856, 0.6241, 0.4166], ["Si", 0.0022, 0.2475, 0.3679], ["Ge", 0.2464, 0.0001, 0.3732], ["Si", 0.005, 0.7526, 0.3702], ["Ge", 0.2513, 0.5079, 0.368], ["Si", 0.5015, 0.2429, 0.3669], ["Ge", 0.7451, 0.9988, 0.3694], ["Si", 0.5015, 0.7471, 0.3682], ["Ge", 0.7474, 0.5035, 0.3695], ["Si", 0.1223, 0.125, 0.3227], ["Ge", 0.3778, 0.375, 0.3227], ["Si", 0.1223, 0.625, 0.3227], ["Ge", 0.3778, 0.875, 0.3227], ["Si", 0.6223, 0.125, 0.3227], ["Ge", 0.8778, 0.375, 0.3227], ["Si", 0.6223, 0.625, 0.3227], ["Ge", 0.8778, 0.875, 0.3227], ["Si", 0.0027, 0.0, 0.2766], ["Ge", 0.2472, 0.25, 0.2766], ["Si", 0.0027, 0.5, 0.2766], ["Ge", 0.2472, 0.75, 0.2766], ["Si", 0.5027, 0.0, 0.2766], ["Ge", 0.7472, 0.25, 0.2766], ["Si", 0.5027, 0.5, 0.2766], ["Ge", 0.7472, 0.75, 0.2766], ["Si", 0.1223, 0.375, 0.2305], ["Ge", 0.3778, 0.125, 0.2305], ["Si", 0.1223, 0.875, 0.2305], ["Ge", 0.3778, 0.625, 0.2305], ["Si", 0.6223, 0.375, 0.2305], ["Ge", 0.8778, 0.125, 0.2305], ["Si", 0.6223, 0.875, 0.2305], ["Ge", 0.8778, 0.625, 0.2305], ["Si", 0.0027, 0.25, 0.1844], ["Ge", 0.2472, 0.0, 0.1844], ["Si", 0.0027, 0.75, 0.1844], ["Ge", 0.2472, 0.5, 0.1844], ["Si", 0.5027, 0.25, 0.1844], ["Ge", 0.7472, 0.0, 0.1844], ["Si", 0.5027, 0.75, 0.1844], ["Ge", 0.7472, 0.5, 0.1844], ["Si", 0.1223, 0.125, 0.1383], ["Ge", 0.3778, 0.375, 0.1383], ["Si", 0.1223, 0.625, 0.1383], ["Ge", 0.3778, 0.875, 0.1383], ["Si", 0.6223, 0.125, 0.1383], ["Ge", 0.8778, 0.375, 0.1383], ["Si", 0.6223, 0.625, 0.1383], ["Ge", 0.8778, 0.875, 0.1383], ["Si", 0.0004, 0.0028, 0.09], ["Ge", 0.2485, 0.2502, 0.0913], ["Si", 0.9998, 0.5004, 0.0922], ["Ge", 0.2449, 0.7531, 0.0908], ["Si", 0.5007, 0.9988, 0.0924], ["Ge", 0.7525, 0.249, 0.093], ["Si", 0.4976, 0.5025, 0.0933], ["Ge", 0.7514, 0.748, 0.0914], ["Si", 0.1212, 0.3791, 0.0465], ["Ge", 0.378, 0.1215, 0.045], ["Si", 0.1155, 0.8735, 0.0426], ["Ge", 0.3764, 0.6266, 0.0456], ["Si", 0.6214, 0.3748, 0.0517], ["Ge", 0.8832, 0.1357, 0.0423], ["Si", 0.6224, 0.874, 0.0473], ["Ge", 0.8792, 0.6207, 0.0432], ["Si", 0.0291, 0.2451, 0.997], ["Ge", 0.2274, 0.0189, 0.9977], ["Si", 0.015, 0.7295, 0.9968], ["Ge", 0.2282, 0.5198, 0.9995], ["Si", 0.5261, 0.2346, 0.0073], ["Ge", 0.7281, 0.0231, 0.0031], ["Si", 0.5226, 0.731, 0.0033], ["Ge", 0.7206, 0.5106, 0.0014], ["O", 0.761, 0.6094, 0.7575], ["O", 0.4623, 0.552, 0.7978], ["O", 0.8088, 0.302, 0.7794], ["Ti", 0.5832, 0.8553, 0.8012], ["Ti", 0.8412, 0.0847, 0.6681], ["O", 0.4575, 0.8004, 0.9627], ["O", 0.9332, 0.8234, 0.7565], ["O", 0.584, 0.1746, 0.7626], ["O", 0.3368, 0.4693, 0.8593], ["N", 0.082, 0.5134, 0.8842], ["O", 0.1853, 0.2078, 0.4924], ["Ti", 0.971, 0.7623, 0.6117], ["O", 0.7089, 0.7396, 0.5151], ["O", 0.3698, 0.89, 0.4761], ["Ti", 0.4564, 0.1532, 0.664], ["Ti", 0.4508, 0.8462, 0.7156], ["Ti", 0.34, 0.4151, 0.7947], ["O", 0.2548, 0.7179, 0.5209], ["Zr", 0.9598, 0.4895, 0.5665], ["O", 0.1393, 0.118, 0.584], ["O", 0.6349, 0.4288, 0.7535], ["O", 0.2803, 0.7037, 0.6324], ["O", 0.155, 0.588, 0.7119], ["O", 0.9133, 0.1079, 0.613], ["Ti", 0.1836, 0.3515, 0.6352], ["O", 0.6607, 0.8056, 0.5933], ["Ti", 0.625, 0.3915, 0.5423], ["N", 0.1803, 0.3995, 0.785], ["O", 0.5707, 0.2777, 0.6762], ["O", 0.7082, 0.2953, 0.5957], ["Zr", 0.665, 0.0536, 0.891], ["Zr", 0.4283, 0.0879, 0.7803], ["O", 0.1958, 0.3594, 0.575], ["O", 0.446, 0.0367, 0.7073], ["Ti", 0.7233, 0.8968, 0.5494], ["Ti", 0.0168, 0.3565, 0.8912], ["O", 0.3607, 0.8708, 0.8699], ["Ti", 0.5117, 0.5665, 0.855], ["O", 0.779, 0.7633, 0.6782], ["O", 0.2844, 0.1566, 0.749], ["O", 0.0705, 0.1718, 0.7641], ["Ti", 0.5707, 0.1224, 0.5556], ["O", 0.6901, 0.5029, 0.8414], ["O", 0.6752, 0.2274, 0.8912], ["Ti", 0.9006, 0.9019, 0.8179], ["O", 0.1803, 0.7201, 0.8725], ["O", 0.131, 0.661, 0.7975], ["Ti", 0.5071, 0.5375, 0.7342], ["O", 0.467, 0.3182, 0.9696], ["O", 0.5037, 0.9989, 0.912], ["O", 0.7277, 0.2461, 0.5129], ["O", 0.7858, 0.4957, 0.5372], ["O", 0.9303, 0.0232, 0.7127], ["O", 0.618, 0.6296, 0.9864], ["O", 0.8802, 0.8822, 0.58], ["Ti", 0.9083, 0.1642, 0.758], ["O", 0.8225, 0.9631, 0.871], ["O", 0.5107, 0.2716, 0.5417], ["O", 0.3542, 0.2085, 0.9009], ["Ti", 0.9298, 0.3765, 0.6794], ["Ti", 0.8237, 0.2116, 0.5676], ["O", 0.5803, 0.0043, 0.8278], ["Ti", 0.396, 0.3587, 0.9178], ["O", 0.0346, 0.5169, 0.5061], ["Ti", 0.0241, 0.0024, 0.5762], ["O", 0.4208, 0.6489, 0.8981], ["O", 0.373, 0.263, 0.8108], ["N", 0.2748, 0.0548, 0.8303], ["Ti", 0.7112, 0.6235, 0.566], ["O", 0.6668, 0.8001, 0.9101], ["Ti", 0.0845, 0.5258, 0.7644], ["N", 0.6063, 0.8263, 0.7334], ["O", 0.0006, 0.0383, 0.5158], ["O", 0.7866, 0.4461, 0.6596], ["O", 0.8601, 0.0543, 0.7955], ["O", 0.102, 0.2496, 0.8567], ["O", 0.6985, 0.0046, 0.6625], ["O", 0.3877, 0.4357, 0.7321], ["Ti", 0.2867, 0.6046, 0.6801], ["O", 0.7463, 0.8304, 0.7997], ["O", 0.1229, 0.6389, 0.9801], ["O", 0.8471, 0.8942, 0.4825], ["Ti", 0.635, 0.4237, 0.6433], ["Ti", 0.4876, 0.8071, 0.9024], ["Ti", 0.0347, 0.6471, 0.8497], ["Ti", 0.0564, 0.8864, 0.7156], ["N", 0.2792, 0.4686, 0.945], ["O", 0.5512, 0.7363, 0.8414], ["O", 0.0241, 0.4354, 0.6307], ["O", 0.0734, 0.6375, 0.586], ["O", 0.5655, 0.4958, 0.499], ["N", 0.1075, 0.8633, 0.5883], ["Zr", 0.2278, 0.8559, 0.8177], ["Ti", 0.7782, 0.7604, 0.7407], ["O", 0.9962, 0.3094, 0.9503], ["O", 0.8674, 0.369, 0.8697], ["N", 0.6026, 0.5096, 0.5887], ["O", 0.4876, 0.8423, 0.6571], ["O", 0.9061, 0.7525, 0.8646], ["O", 0.1243, 0.1392, 0.988], ["Ti", 0.1193, 0.2402, 0.5454], ["O", 0.9558, 0.4521, 0.7288], ["O", 0.7286, 0.0588, 0.567], ["O", 0.5586, 0.5366, 0.6766], ["O", 0.2892, 0.4605, 0.6496], ["Ti", 0.6736, 0.2792, 0.7351], ["Ti", 0.6513, 0.8493, 0.6576], ["Ti", 0.1937, 0.2028, 0.8094], ["O", 0.8528, 0.6359, 0.5973], ["O", 0.5389, 0.4312, 0.8937], ["Ti", 0.8227, 0.8345, 0.9125], ["O", 0.4939, 0.0979, 0.6099], ["O", 0.944, 0.5364, 0.8077], ["O", 0.3998, 0.6789, 0.7195], ["Ti", 0.7126, 0.3878, 0.8934], ["O", 0.2553, 0.9916, 0.9405], ["O", 0.1838, 0.8589, 0.7501], ["Ti", 0.3426, 0.0412, 0.8934], ["Ti", 0.2066, 0.7321, 0.5786], ["O", 0.0771, 0.2701, 0.6792], ["O", 0.2972, 0.2143, 0.6598], ["O", 0.1437, 0.009, 0.6837], ["Ti", 0.2447, 0.5705, 0.8955], ["O", 0.767, 0.9879, 0.9471], ["O", 0.0186, 0.7888, 0.6681], ["O", 0.8828, 0.3743, 0.462], ["O", 0.6229, 0.14, 0.9864], ["O", 0.0604, 0.9104, 0.8274], ["Ti", 0.1799, 0.1528, 0.7026], ["O", 0.9309, 0.7839, 0.9576], ["N", 0.8237, 0.2276, 0.6999], ["N", 0.5661, 0.9904, 0.5162], ["Ti", 0.7931, 0.4747, 0.7934], ["N", 0.9583, 0.2991, 0.554], ["O", 0.7477, 0.4469, 0.9477], ["O", 0.4124, 0.8959, 0.7789], ["O", 0.3634, 0.3874, 0.4728]]}, "definitions": "The barrier for holes is the channel's valence edge less the insulator's, and that for electrons is the insulator's conduction edge less the channel's. By our own rule, the glass's valence edge passes over one filled level for every 20 anions, which in oxides usually puts it 0.2 to 0.7 eV under the highest, and with nitrogen can put it further. Its conduction edge passes over up to as many empty levels that are spread over fewer than ten atoms.", "run_times": ["r²SCAN and HSE06 on the channel's crystal in our DFT code (8 atoms): 40 s on 16 vCPUs (AMD EPYC).", "melt, quench and vibrations of the glass with PET-MAD, 6 runs (105 atoms): 2,670 to 7,384 s each on 4 vCPUs (AMD EPYC).", "r²SCAN relaxation of the glass in our DFT code, 6 runs (105 atoms): 166 to 829 s each on 16 vCPUs (AMD EPYC, Intel Xeon).", "levels of the glass in our DFT code, once with HSE06 and twice with dielectric-dependent PBE0, 6 runs (105 atoms): 437 to 533 s each on 16 vCPUs (AMD EPYC, Intel Xeon).", "melt and quench of the insulator on the channel with PET-MAD, 10 runs (225 atoms): 914 to 1,251 s each on 16 vCPUs (AMD EPYC, Intel Xeon).", "r²SCAN relaxation of the stack in our DFT code, 10 runs (225 atoms): 225 to 494 s each on 16 vCPUs (AMD EPYC, Intel Xeon)."]}